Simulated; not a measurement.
{"property": "adsorption energy", "adsorbate": "N", "adsorbate_name": "nitrogen atom", "adsorbate_formula": "N", "surface": "bare Ti(0001)", "series": ["Adsorption of single atoms on bare Ti(0001), changing the element", "Adsorption of NHx on bare Ti(0001), changing the number of H", "Adsorption of N on the close-packed faces of bare metals, changing the metal"], "definition": "The energy of the slab with one adsorbate, less those of the relaxed clean slab and the free adsorbate, so that a negative one means binding. It has no zero-point, thermal or spin–orbit term.", "method": "Plane-wave PAW DFT, with a dipole correction and Gaussian smearing of 0.2 eV, extrapolated to none. r²SCAN+rVV10 relaxed the slabs at a cutoff of 570 eV with a shifted 2×2 mesh, and their energies are single points with a Γ-centred 3×3 mesh. rev-vdW-DF2, vdW-DF2 and RPBE each relaxed the lowest structure and its references again, with no search of its own (so a looser form may be lower in it) and with the slab scaled to its own lattice, at 510 eV (570 for vdW-DF2). The free adsorbate is in a box, at Γ with 0.01 eV of smearing. The DFT code's cutoffs are the middle of a smooth edge, and its single points have its search for lower electronic states. Its runs with the adsorbate are spin-polarised, with a free moment.", "slab": "The slab was cut from the bulk crystal, with 4 atomic layers. The lowest 2 are held at the bulk's places. Its cell has 64 Ti, and one adsorbate on one side, which is 0.84 per nm².", "search": "The learned potential PET-MAD with D3 and another learned potential proposed poses from 128 starts and 8 further moves. DFT took a few steps in 6 trials, and went on to relax 4. The search didn't look for reactions with the surface or for sites beneath it, which may lie lower. Starts were put in contact, so a barrier may lie between the gas and a structure here.", "known_errors": "Against 21 measured energies of atoms, CH₃, CO and NO on late transition metals, most at a higher coverage than ours, r²SCAN+rVV10 failed our check. It missed them by 0.55 eV on average (23% of their mean), always binding too strongly, and changes between like cases by 0.14 eV (38%). The other methods' errors in the energies were 20% in rev-vdW-DF2, 8% in vdW-DF2 and 8% in RPBE. For CO and NO alone r²SCAN+rVV10's error was 51%, and it put CO on another site on 4 of 5 metals where it is measured on top. Against the RPA on its own structures, on Cu, Ru, Mo and TiN, r²SCAN+rVV10 bound molecules more strongly by 0.42 eV on average (44%, in 38 cases), and atoms and radicals by 0.45 eV (12%, in 17). rev-vdW-DF2 did so by 21% and 13%. In 70 random cases, two searches that were at least as thorough as this one differed by over 0.05 eV in five (by up to 1.2 eV, or about 50%), and in a sixth only one of them found a minimum with the molecule whole. So a lower structure is missed in a few per cent or more. In 25 cases, 1.3 to 2 times the area moved the energy by 0.02 eV on average (1%), and 0.19 at most. On ten metallic faces two more held layers moved CO's and O's energies by 0.06 eV on average (2%), and by 0.13 at most.", "notes": ["This slab's lowest state is magnetic in r²SCAN+rVV10, and more weakly so in RPBE, which wasn't checked against a measurement.", "That magnetism lowers the clean slab by 3.4 eV in r²SCAN+rVV10, which is probably much exaggerated."], "doubts": ["Some of these results are doubtful; see the notes after them."], "adsorption_energy_eV": {"r²SCAN+rVV10": -7.81, "rev-vdW-DF2": -8.19, "vdW-DF2": -7.96, "RPBE": -7.64}, "the_same_from_half_of_N2_eV": {"r²SCAN+rVV10": -3.01, "rev-vdW-DF2": -3.04, "vdW-DF2": -2.84, "RPBE": -2.58}, "in_r²SCAN+rVV10": {"geometry": {"about": "A bond here is a distance within 0.4 Å of the sum of two covalent radii, or 0.3 Å with H.", "binding": "It is bonded to 3 Ti of the surface, in a hollow with no atom of the next layer beneath it.", "bonds_to_the_surface": {"adsorbate N to surface Ti": {"ang": [1.89, 1.89, 1.9], "bond_index_ICOBI": [0.91, 0.91, 0.91]}}, "height_of_its_lowest_N_over_the_outermost_Ti_ang": 1.05, "largest_move_in_the_slab_but_for_H_ang": {"Ti": 0.14}, "shortest_distance_to_its_periodic_images_ang": 11.71}, "parts_of_the_energy_eV": {"straining_the_slab": 0.16, "joining_the_two_in_those_shapes": -7.97}, "rVV10's_term_within_the_whole_eV": -0.09, "bader_charges_e": {"warning": "Some basins in these runs were ill defined or lay off the nuclei, so these charges are less sure than usual.", "net_on_the_adsorbate's_atoms": -1.56, "at_its_closest_bonds_before_and_after": {"surface Ti": [-0.14, 0.7]}}, "work_function_clean_and_covered_eV": [4.06, 4.18], "d_band_centre_of_the_clean_site_from_the_fermi_level_eV": {"Ti": 1.1}, "moments_muB": {"free_adsorbate": 3.0, "clean_slab": 0.57, "slab_with_the_adsorbate": 2.8, "of_which_on_the_adsorbate_by_hirshfeld": 0.04, "sum_of_the_slab's_atoms'_sizes_clean_and_covered": [64.8, 60.2]}, "vibrations": {"about": "Harmonic and unscaled. The slab is fixed but for atoms bonded to the adsorbate (unless 6.5 or more times as heavy as their partner), so some modes are partly the slab's. The zero-point change is with all of it fixed. The adsorbed list has only modes with over 12% of their kinetic energy on the adsorbate. Modes against the surface are rough, and those under 100 cm⁻¹ aren't listed.", "adsorbed_per_cm": [601], "change_of_zero_point_energy_on_adsorption_eV": 0.09}, "other_relaxed_structures": [{"binding": "It is bonded to 5 Ti of the surface. Within the slab 1 Ti–Ti bond opened and 1 Ti–Ti bond formed.", "closest_bonds": ["adsorbate N to surface Ti, 1.94 Å", "adsorbate N to surface Ti, 1.94 Å"], "energy_from_the_same_zero_eV": -7.79}, {"binding": "It is bonded to 3 Ti of the surface, in a hollow with an atom of the next layer beneath it.", "closest_bonds": ["adsorbate N to surface Ti, 1.88 Å", "adsorbate N to surface Ti, 1.88 Å"], "energy_from_the_same_zero_eV": -7.77}, {"binding": "It is bonded to 4 Ti of the surface.", "closest_bonds": ["adsorbate N to surface Ti, 1.88 Å", "adsorbate N to surface Ti, 1.88 Å"], "energy_from_the_same_zero_eV": -7.68}], "structure": {"about": "In Å, from the slab's nearest atom, with z along the outward normal.", "cell_ang": [[11.71, 0.0, 0.0], [-5.855, 10.141, 0.0], [0.0, 0.0, 24.0]], "adsorbate": ["N -1.44 -0.83 0.92"], "nearest_atoms_of_the_slab": ["Ti 0.00 0.00 0.00", "Ti -1.44 -2.49 0.00", "Ti -2.87 0.00 0.00", "Ti -1.44 2.59 -0.20", "Ti 1.52 -2.54 -0.20", "Ti -4.40 -2.54 -0.20", "Ti -1.44 0.86 -2.32", "Ti 0.02 -1.67 -2.32", "Ti -2.89 -1.67 -2.33", "Ti 2.96 0.01 -0.17"]}}, "as_the_other_functionals_relaxed_it": {"rev-vdW-DF2": {"lattice_longer_by_percent": -0.4, "bond_from_its_N_to_Ti_ang": 1.9}, "vdW-DF2": {"lattice_longer_by_percent": 1.6, "bond_from_its_N_to_Ti_ang": 1.93}, "RPBE": {"lattice_longer_by_percent": 1.4, "bond_from_its_N_to_Ti_ang": 1.91}}, "orbital_levels_from_the_vacuum_eV": {"about": "An empty level within 1.2 eV of the vacuum is left out.", "r²SCAN+rVV10": {"free_adsorbate": {"highest_filled": -8.85, "lowest_empty": -3.11}}}, "notes_on_the_results": {"doubts": ["In rev-vdW-DF2, the DFT code gave the warning unconfirmed_state for the slab with the adsorbate.", "In rev-vdW-DF2, the DFT code gave the warning unconfirmed_state for the clean slab."]}, "runs_below": "They are those on the slab with its adsorbate, and any that ran out of memory. The references' had like inputs, and are left out with their warnings. The first steps were stopped after six on purpose, which the DFT code can call a failure.", "run_times": ["relaxations with a learned potential, and not DFT (65 atoms): 9 s on one shared H100.", "search for poses with the learned potential PET-MAD-S 1.6.0 and D3 (65 atoms): 289 s on 16 vCPUs (AMD EPYC).", "r²SCAN+rVV10 first steps from several poses in the DFT code, 2 runs (65 atoms): 735 to 1,627 s each on 8 vCPUs (AMD EPYC).", "r²SCAN+rVV10 forces at displaced structures, for vibrations, in the DFT code, 2 runs (65 atoms): 3,500 to 6,914 s each on 8 vCPUs (AMD EPYC).", "r²SCAN+rVV10 single point, 5 runs (65 atoms): 456 to 1,113 s each on 16 vCPUs (AMD EPYC, Intel Xeon).", "rev-vdW-DF2 relaxation (65 atoms): 530 s on 8 vCPUs (AMD EPYC).", "rev-vdW-DF2 single point (65 atoms): 975 s on 16 vCPUs (Intel Xeon).", "vdW-DF2 relaxation (65 atoms): 489 s on 8 vCPUs (AMD EPYC).", "vdW-DF2 single point (65 atoms): 540 s on 16 vCPUs (AMD EPYC).", "RPBE relaxation (65 atoms): 283 s on 8 vCPUs (AMD EPYC).", "RPBE single point (65 atoms): 445 s on 16 vCPUs (AMD EPYC)."]}